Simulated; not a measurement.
{"fragment": "CH3CHCH2", "formula": "C3H6", "face": "RuAl(110)", "about": "Part of a network of reactions for the thermal atomic layer deposition of RuAl on itself. The slab was cut from the crystal at rev-vdW-DF2's lattice (a = 2.993 Å), and is 6.3 Å thick, with its lowest 50% of atoms held and Al and Ru outermost. In rev-vdW-DF2 its surface energy is 42% above that of the lowest face that was tried, (100), at chemical potentials midway between those of the film's equilibria with its two neighbouring solids. In rev-vdW-DF2's tests of this slab with Cl, CO and an adatom, a finer k-mesh than the energies' moved an energy of adsorption by up to 0.007 eV (0.4%), a wider cell (where the site was the same) by 0.01 eV (0.6%), and more held layers by 0.05 eV (2.7%), where the percentages are of those energies' mean size. The clean slab has no moment in rev-vdW-DF2, but r²SCAN+rVV10 has a magnetic state that is 1 meV an atom lower, which isn't used.", "method": "Plane-wave PAW DFT. rev-vdW-DF2 made the structures and vibrations, from starts that learned potentials proposed, and r²SCAN+rVV10, optB88-vdW and RPBE are single points on those structures. optB88-vdW is close kin to rev-vdW-DF2, so their agreement shows little, and RPBE has no dispersion, so it binds large fragments too weakly. A star marks what is adsorbed. Each fragment is alone in its cell on a clean face, where a film that grows is crowded and rough. Energies are electronic, with no zero-point energy unless they say so. The slab is Al32Ru32, with its lowest 32 atoms held, in a cell of 1.01 nm² by 22.5 Å, with a dipole correction. Its k-mesh is 2×2 shifted for structures and 3×3 for energies, which are extrapolated from a Gaussian smearing of 0.2 eV. Each energy had a search for lower electronic states. rev-vdW-DF2's also tested for a magnet, and the other methods have spin only where it found one. Free molecules and solids were relaxed in rev-vdW-DF2 too, in cells and meshes of their own, and each method has one cutoff for them and the slab. Atoms count as bonded within 1.22 times the sum of their covalent radii plus 0.1 Å, and hollows of different stacking aren't told apart. Wavenumbers are with the slab held still, so by the reduced mass the stretch of a bond to one of its atoms is too low, by up to about half where that atom is much the lighter.", "search": "The learned potential PET-MAD relaxed 112 starts, which were made by docking it at random sites. It then tried 64 changes to the lowest. Another learned potential relaxed 144 more starts. DFT relaxed 5 of the proposed structures.", "known_errors": ["Against 9 binding energies of H, O and small molecules on Ru, Rh and Ir, derived from measurements, the mean absolute error was 0.33 eV (29% of the mean size) in rev-vdW-DF2, 0.49 (43%) in r²SCAN+rVV10, 0.33 (29%) in optB88-vdW and 0.29 (25%) in RPBE. In rev-vdW-DF2, all of them were too strong. RPBE's error is mostly that of NH₃ and two alkanes, which it binds too weakly or not at all. In rev-vdW-DF2, 7 differences between them of over 0.2 eV (0.61 on average) were 25% off, and 100% had the right sign. So rev-vdW-DF2 missed our pass mark (0.2 eV and 25%, with differences under 50% off and 85% right in sign). Trends between faces are barely tested. No measured case had a halogen, a precursor or a large ligand, or was on Mo or a compound.", "A random 75 early fragments were searched again, about three times as hard and from another seed. In rev-vdW-DF2 that found a state over 0.1 eV lower (3% of a mean formation energy) in 6 of them, by at most 0.8 eV. The larger ones among them had had about 50 to 65 starts on PET-MAD, where later ones have 112."], "first_starts_that_became_something_else_on_PET-MAD": {"CH3CHC* + 2 H*": 1}, "adsorption_energy_eV": {"reaction": "CH3CHCH2(g) → CH3CHCH2*", "rev-vdW-DF2": -1.37, "r²SCAN+rVV10": -1.55, "optB88-vdW": -1.27, "RPBE": -0.47, "range": "1.08 eV, 93% of their mean size (0.28 eV without RPBE)", "signs": "agree"}, "formation_energy_eV": {"reaction": "3 CH4(g) → CH3CHCH2* + 3 H2(g)", "rev-vdW-DF2": 1.46, "r²SCAN+rVV10": 1.61, "optB88-vdW": 1.53, "RPBE": 2.57, "range": "1.11 eV, 62% of their mean size (0.15 eV without RPBE)", "signs": "agree"}, "desorption": {"about": "Whole, by detailed balance with an ideal gas, assuming that every collision sticks with no barrier, on 15 sites a nm². It may react sooner. The adsorbate's atoms vibrate harmonically on a rigid slab, with imaginary modes and those under 50 cm⁻¹ raised to that, which understates the entropy of what is loosely bound.", "°C": [200, 300, 400], "rev-vdW-DF2_zero_point_change_on_adsorbing_eV": 0.0, "free_energy_of_adsorption_at_10_Pa_eV": {"rev-vdW-DF2": [-0.09, 0.18, 0.44], "r²SCAN+rVV10": [-0.27, -0.01, 0.26], "optB88-vdW": [0.01, 0.28, 0.54]}, "log10_rate_constant_per_s": {"rev-vdW-DF2": [3.2, 5.6, 7.3], "r²SCAN+rVV10": [1.2, 4.0, 6.0], "optB88-vdW": [4.2, 6.5, 8.1], "range": [3.0, 2.5, 2.1]}, "unbound_at_this_structure_or_too_weakly_bound_for_a_rate_in": ["RPBE"]}, "in_rev-vdW-DF2": {"bonded": "C to 1 Al and 2 Ru; H to 1 Ru; C to 1 Ru", "bonds_to_the_slab_Å": {"C1–Ru(s)": [2.25, 2.42], "C1–Al(s)": [2.45], "H3–Ru(s)": [1.99], "C4–Ru(s)": [2.17]}, "own_bonds_Å": {"C1–H2": 1.1, "C1–H3": 1.15, "C1–C4": 1.45, "C4–H5": 1.1, "C4–C6": 1.51, "C6–H7": 1.11, "C6–H8": 1.1, "C6–H9": 1.1}, "bader_charge_e": -0.4, "bader_charges_e": {"C1": -0.37, "H2": 0.01, "H3": -0.0, "C4": -0.09, "H5": 0.01, "C6": 0.04, "H7": 0.0, "H8": -0.01, "H9": 0.01}, "work_function_eV": {"clean": 4.91, "with_it": 4.47}, "d_band_centre_of_the_bonded_atoms_when_clean_eV": -0.83, "largest_move_of_a_slab_atom_Å": 0.18, "wavenumbers_cm-1": "63 93 159 204 243 325 411 456 748 814 882 976 1007 1091 1131 1172 1283 1352 1361 1421 1432 2408 2903 2920 2967 2995 3013", "poses_and_their_eV_above_it_on_the_structures_mesh": [["C to 1 Al and 2 Ru; H to 1 Ru; C to 1 Ru", 0.0], ["C to 1 Al and 2 Ru; C to 1 Ru", 0.05], ["C to 1 Ru (×2)", 0.14], ["C to 1 Ru; C to 2 Ru; H to 1 Ru", 0.16], ["C to 1 Ru (×3); H to 1 Ru", 0.29]], "structure_Å": "C1 0.00 0.00 1.82; H2 0.82 -0.63 2.22; H3 -1.00 -0.55 1.97; C4 0.03 1.37 2.29; H5 -0.95 1.80 2.54; C6 1.14 1.83 3.20; H7 0.91 1.58 4.25; H8 2.10 1.35 2.94; H9 1.28 2.92 3.13; Al(s) 1.25 -0.96 -0.05; Ru(s) 0.29 1.46 0.13; Ru(s) -1.39 -0.89 0.05"}, "run_times": ["a search for a fragment's poses with the learned potential PET-MAD (73 atoms): 304 s on 16 vCPUs (AMD EPYC).", "relaxations with a learned potential, and not DFT (73 atoms): 18 s on one shared H100.", "rev-vdW-DF2 relaxation of a slab, 6 runs (64 to 73 atoms): 22 to 160 s each on 16 vCPUs (AMD EPYC, Intel Xeon).", "rev-vdW-DF2 single point on a slab, with a search for lower electronic states, 3 runs (64 to 73 atoms): 40 to 566 s each on 16 vCPUs (AMD EPYC, Intel Xeon).", "r²SCAN+rVV10 single point on a slab, with a search for lower electronic states, 2 runs (64 to 73 atoms): 60 to 95 s each on 16 vCPUs (AMD EPYC).", "optB88-vdW single point on a slab, with a search for lower electronic states, 2 runs (64 to 73 atoms): 61 to 74 s each on 16 vCPUs (Intel Xeon).", "RPBE single point on a slab, with a search for lower electronic states, 2 runs (64 to 73 atoms): 19 to 22 s each on 16 vCPUs (AMD EPYC, Intel Xeon).", "rev-vdW-DF2 force constants of an adsorbate by finite differences in the DFT code, 2 runs (73 atoms): 230 to 259 s each on 16 vCPUs (AMD EPYC)."]}